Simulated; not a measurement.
{"formula": "Ca2OsH6", "space_group": "Fm-3m", "property": "effective masses", "method": {"name": "r²SCAN without spin–orbit coupling or phonons, as the bare bands' conductivity masses, averaged over each edge's carriers at 300 K", "program": "The DFT code and BoltzTraP2 26.3.1"}, "notes": ["The distance to the next band is the least at one k-point, among the states within 0.1 eV of the edge.", "Spin–orbit coupling on its heavy atoms can change the masses markedly.", "The remaining notes are on the crystal's structure and ground state.", "The gap in r²SCAN is typically 20 to 30% too narrow, by our tests.", "With spin–orbit coupling a gap in r²SCAN is usually too narrow, so it needn't be nearer the real one than the gap without."], "caution": "Some of these results are doubtful; see the notes after them.", "values": {"electron_mass_mₑ": 0.76, "electron_density_of_states_mass_mₑ": 1.6, "effective_density_of_conduction_states_at_300_K_per_cm3": 4.8e+19, "conduction_bottom_at": "X", "distance_to_the_next_conduction_band_eV": 0.91, "hole_mass_mₑ": 8.3, "hole_density_of_states_mass_mₑ": 29, "effective_density_of_valence_states_at_300_K_per_cm3": 3.9e+21, "valence_top_at": "W", "distance_to_the_next_valence_band_eV": 0.0}, "structure": {"cell": {"a": 7.212}, "sites": [["Ca", "8c", 0.25, 0.25, 0.25], ["Os", "4a", 0, 0, 0], ["H", "24e", 0.2375, 0, 0]], "relaxed_in": "r²SCAN", "starting_structure": "a calculated one from the Materials Project"}, "ground_state": {"method": "r²SCAN", "program": "dft", "energy_above_hull_meV_per_atom": 0, "magnetic_order": "none"}, "notes_on_the_results": {"notes": ["The valence band comes within 0.02 eV of its top at X too."], "on_the_method": {"known_error": "We have no test on bands as narrow as its holes', whose masses depend strongly on the functional, and whose real carriers often hop as small polarons."}}, "run_times": {"this_property": ["r²SCAN single point with band energies, 5 runs (9 atoms, 5×5×5 k-mesh): from 3 s (bands at 12 k-points) to 8 s (bands at 147 k-points) on 4 vCPUs (Intel Xeon), summing to 27 s.", "r²SCAN single point with band energies, 2 runs (9 atoms, 5×5×5 k-mesh, bands at 320 k-points): 5 s each on 16 vCPUs (Intel Xeon).", "BoltzTraP2, band interpolation and Boltzmann transport (9 atoms, 4 bands, 295 irreducible k-points): 16 s on 4 vCPUs (AMD EPYC).", "Together these used 5.5 vCPU-minutes."]}}